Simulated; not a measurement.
{"material": "amorphous Hf₀.₇Be₀.₃O₁.₇ on 4H-SiC", "family": "amorphous insulators on GaN and silicon carbide", "design": {"channel": "4H-SiC", "host": "Hf", "guest": "Be", "share": 0.3, "nitrogen": 0}, "what": "one periodic stack of amorphous Hf₀.₇Be₀.₃O₁.₇ and 4H-SiC(0001), with two interfaces", "formula": "Be11Hf26C120H24O75Si120", "method": "Quenched from the melt with the learned potential PET-MAD, and partly relaxed in r²SCAN with the channel's inner planes held. The barriers use this stack's line-up, HSE06 edges for the channel, and dielectric-dependent PBE0 edges for the vibrating glass. The channel is two mirrored halves, whose backs are capped with hydrogen and face each other across a gap.", "check_against_measurements": {"summary": "Barriers for holes were compared with 18 photoemission values from three groups, mostly of simple oxides on GaN. A change of insulator within one group's values was 0.63 eV off, against 1.03 eV for predicting no change, but among the metal oxides alone it was hardly better than predicting no change. Barriers for electrons failed the same check (1.6 eV off, no better than no change), and oxynitrides, the interface's own dipole and the other properties are unchecked.", "properties": {"barrier for holes": {"bar": "missed, with an error in a change of 0.63 eV, where 0.5 was allowed and predicting no change gives 1.03", "least_change_taken_as_resolved": "0.65 eV"}}, "failed": {"barrier for electrons": "an error in a change of 1.63 eV, against a bar of 0.50 and 1.60 for predicting no change"}}, "known_limit": "Against 12 measured cases on GaN and SiC, ten of this method's conduction edges were within about 0.8 eV, as often high as low. MgO's was about 3 eV too low, and that of an oxide of Al and Ti 1.5 eV too high. So a change in the barrier for electrons between insulators was no better than predicting none.", "caveats": ["By our own rule, a cell is partly crystallised if its cations' strongest Bragg peak is over half a perfect crystal's. Glassy ones have 0.15 to 0.4 of it, and some lie between.", "The hybrid's gaps of these glasses can miss those of real films by about 2 eV either way. Silica's is 9.9 eV against a measured 8.9 (Afanas'ev and Stesmans, 2000), and MgO's barriers on GaN are 2.3 eV for holes and 0.1 for electrons, against a measured 1.2 and 2.8 (Supardan and colleagues, 2019)."], "against_photoemission": "This very pair wasn't compared. In the check's HfO₂ on 4H-SiC, the insulator's conduction edge over the channel's valence edge is 0.23 eV above one group's measured value, and the barrier for holes is 0.57 eV above one group's measured value. This design may miss by another amount.", "quench_ps": 13.8, "partly_crystallised": false, "strongest_bragg_peak_of_the_cations": 0.255, "barriers_ev": {"electrons": 1.169, "holes": 2.134}, "r2scan_gap_at_one_k_point_ev": 2.687, "largest_force_left_ev_angstrom": 0.054, "structure_from_learned_potential": {"lattice_angstrom": [[9.228, 5.328, 0.0], [-9.228, 5.328, 0.0], [0.0, 0.0, 43.108]], "sites_fractional": [["Si", 0.9949, 0.5054, 0.6353], ["Si", 0.1627, 0.8392, 0.6375], ["Si", 0.993, 0.0011, 0.6325], ["Si", 0.1611, 0.3401, 0.6353], ["Si", 0.3323, 0.6705, 0.6369], ["Si", 0.325, 0.1695, 0.6383], ["Si", 0.4918, 0.5005, 0.6382], ["Si", 0.6636, 0.8361, 0.6363], ["Si", 0.5027, 0.0042, 0.6369], ["Si", 0.6656, 0.3367, 0.6367], ["Si", 0.8285, 0.6699, 0.6349], ["Si", 0.834, 0.1746, 0.6357], ["C", 0.1651, 0.6719, 0.6227], ["C", 0.3334, 0.005, 0.6235], ["C", 0.1624, 0.1709, 0.6212], ["C", 0.3301, 0.5036, 0.6213], ["C", 0.4986, 0.8369, 0.6217], ["C", 0.4958, 0.3344, 0.6234], ["C", 0.6605, 0.6677, 0.6219], ["C", 0.8275, 0.0042, 0.6207], ["C", 0.6654, 0.1705, 0.6216], ["C", 0.8288, 0.5036, 0.6209], ["C", 0.9967, 0.8344, 0.6201], ["C", 0.9967, 0.3391, 0.6202], ["Si", 0.1666, 0.6677, 0.5781], ["Si", 0.3336, 0.0012, 0.5784], ["Si", 0.1666, 0.1678, 0.5774], ["Si", 0.333, 0.5008, 0.5777], ["Si", 0.4998, 0.834, 0.5777], ["Si", 0.499, 0.3333, 0.5784], ["Si", 0.6651, 0.6665, 0.5778], ["Si", 0.8317, 0.0007, 0.5771], ["Si", 0.6663, 0.1671, 0.5776], ["Si", 0.8324, 0.5005, 0.5772], ["Si", 0.9996, 0.8329, 0.5769], ["Si", 0.9995, 0.3343, 0.577], ["C", 0.1667, 0.5, 0.5628], ["C", 0.3333, 0.8333, 0.5628], ["C", 0.1667, 1.0, 0.5628], ["C", 0.3333, 0.3333, 0.5628], ["C", 0.5, 0.6667, 0.5628], ["C", 0.5, 0.1667, 0.5628], ["C", 0.6667, 0.5, 0.5628], ["C", 0.8333, 0.8333, 0.5628], ["C", 0.6667, 1.0, 0.5628], ["C", 0.8333, 0.3333, 0.5628], ["C", 0.0, 0.6667, 0.5628], ["C", 0.0, 0.1667, 0.5628], ["Si", 0.1667, 0.5, 0.5189], ["Si", 0.3333, 0.8333, 0.5189], ["Si", 0.1667, 1.0, 0.5189], ["Si", 0.3333, 0.3333, 0.5189], ["Si", 0.5, 0.6667, 0.5189], ["Si", 0.5, 0.1667, 0.5189], ["Si", 0.6667, 0.5, 0.5189], ["Si", 0.8333, 0.8333, 0.5189], ["Si", 0.6667, 1.0, 0.5189], ["Si", 0.8333, 0.3333, 0.5189], ["Si", 0.0, 0.6667, 0.5189], ["Si", 0.0, 0.1667, 0.5189], ["C", 0.1667, 0.6667, 0.5043], ["C", 0.3333, 0.0, 0.5043], ["C", 0.1667, 0.1667, 0.5043], ["C", 0.3333, 0.5, 0.5043], ["C", 0.5, 0.8333, 0.5043], ["C", 0.5, 0.3333, 0.5043], ["C", 0.6667, 0.6667, 0.5043], ["C", 0.8333, 0.0, 0.5043], ["C", 0.6667, 0.1667, 0.5043], ["C", 0.8333, 0.5, 0.5043], ["C", 0.0, 0.8333, 0.5043], ["C", 0.0, 0.3333, 0.5043], ["Si", 0.1667, 0.6667, 0.4605], ["Si", 0.3333, 0.0, 0.4605], ["Si", 0.1667, 0.1667, 0.4605], ["Si", 0.3333, 0.5, 0.4605], ["Si", 0.5, 0.8333, 0.4605], ["Si", 0.5, 0.3333, 0.4605], ["Si", 0.6667, 0.6667, 0.4605], ["Si", 0.8333, 0.0, 0.4605], ["Si", 0.6667, 0.1667, 0.4605], ["Si", 0.8333, 0.5, 0.4605], ["Si", 0.0, 0.8333, 0.4605], ["Si", 0.0, 0.3333, 0.4605], ["C", 1.0, 0.5, 0.446], ["C", 0.1667, 0.8333, 0.446], ["C", 0.0, 0.0, 0.446], ["C", 0.1667, 0.3333, 0.446], ["C", 0.3333, 0.6667, 0.446], ["C", 0.3333, 0.1667, 0.446], ["C", 0.5, 0.5, 0.446], ["C", 0.6667, 0.8333, 0.446], ["C", 0.5, 1.0, 0.446], ["C", 0.6667, 0.3333, 0.446], ["C", 0.8333, 0.6667, 0.446], ["C", 0.8333, 0.1667, 0.446], ["Si", 1.0, 0.5, 0.4021], ["Si", 0.1667, 0.8333, 0.4021], ["Si", 0.0, 0.0, 0.4021], ["Si", 0.1667, 0.3333, 0.4021], ["Si", 0.3333, 0.6667, 0.4021], ["Si", 0.3333, 0.1667, 0.4021], ["Si", 0.5, 0.5, 0.4021], ["Si", 0.6667, 0.8333, 0.4021], ["Si", 0.5, 1.0, 0.4021], ["Si", 0.6667, 0.3333, 0.4021], ["Si", 0.8333, 0.6667, 0.4021], ["Si", 0.8333, 0.1667, 0.4021], ["C", 0.1667, 0.6667, 0.3875], ["C", 0.3333, 0.0, 0.3875], ["C", 0.1667, 0.1667, 0.3875], ["C", 0.3333, 0.5, 0.3875], ["C", 0.5, 0.8333, 0.3875], ["C", 0.5, 0.3333, 0.3875], ["C", 0.6667, 0.6667, 0.3875], ["C", 0.8333, 0.0, 0.3875], ["C", 0.6667, 0.1667, 0.3875], ["C", 0.8333, 0.5, 0.3875], ["C", 0.0, 0.8333, 0.3875], ["C", 0.0, 0.3333, 0.3875], ["H", 0.1667, 0.6667, 0.3626], ["H", 0.3333, 0.0, 0.3626], ["H", 0.1667, 0.1667, 0.3626], ["H", 0.3333, 0.5, 0.3626], ["H", 0.5, 0.8333, 0.3626], ["H", 0.5, 0.3333, 0.3626], ["H", 0.6667, 0.6667, 0.3626], ["H", 0.8333, 0.0, 0.3626], ["H", 0.6667, 0.1667, 0.3626], ["H", 0.8333, 0.5, 0.3626], ["H", 0.0, 0.8333, 0.3626], ["H", 0.0, 0.3333, 0.3626], ["Si", 0.9986, 0.4987, 0.0004], ["Si", 0.1723, 0.8337, 0.0007], ["Si", 0.0068, 0.0024, 0.9991], ["Si", 0.1686, 0.3303, 0.0003], ["Si", 0.3349, 0.6609, 0.0009], ["Si", 0.3407, 0.1678, 0.9991], ["Si", 0.5063, 0.5017, 0.0006], ["Si", 0.6711, 0.8335, 0.0006], ["Si", 0.5061, 0.9973, 0.9994], ["Si", 0.6745, 0.3347, 0.9987], ["Si", 0.8365, 0.669, 0.001], ["Si", 0.8373, 0.1628, 0.9994], ["C", 0.1682, 0.6636, 0.0146], ["C", 0.3399, 0.0002, 0.0139], ["C", 0.1718, 0.1664, 0.0144], ["C", 0.3358, 0.4959, 0.0147], ["C", 0.5015, 0.8298, 0.0145], ["C", 0.5069, 0.3348, 0.0137], ["C", 0.6692, 0.6677, 0.0154], ["C", 0.8386, 0.9992, 0.0147], ["C", 0.6712, 0.1654, 0.0136], ["C", 0.8362, 0.5014, 0.015], ["C", 0.0056, 0.8359, 0.014], ["C", 0.0015, 0.3322, 0.0137], ["Si", 0.1666, 0.666, 0.0585], ["Si", 0.3348, 0.0003, 0.0581], ["Si", 0.1675, 0.1665, 0.0582], ["Si", 0.3337, 0.499, 0.0586], ["Si", 0.5001, 0.8329, 0.0584], ["Si", 0.5014, 0.3336, 0.0579], ["Si", 0.6669, 0.6668, 0.0588], ["Si", 0.8344, 0.9999, 0.0584], ["Si", 0.6674, 0.1664, 0.0579], ["Si", 0.8336, 0.5001, 0.0585], ["Si", 0.001, 0.8343, 0.0582], ["Si", 0.9998, 0.3329, 0.0582], ["C", 0.1667, 0.5, 0.0729], ["C", 0.3333, 0.8333, 0.0729], ["C", 0.1667, 1.0, 0.0729], ["C", 0.3333, 0.3333, 0.0729], ["C", 0.5, 0.6667, 0.0729], ["C", 0.5, 0.1667, 0.0729], ["C", 0.6667, 0.5, 0.0729], ["C", 0.8333, 0.8333, 0.0729], ["C", 0.6667, 1.0, 0.0729], ["C", 0.8333, 0.3333, 0.0729], ["C", 0.0, 0.6667, 0.0729], ["C", 0.0, 0.1667, 0.0729], ["Si", 0.1667, 0.5, 0.1168], ["Si", 0.3333, 0.8333, 0.1168], ["Si", 0.1667, 1.0, 0.1168], ["Si", 0.3333, 0.3333, 0.1168], ["Si", 0.5, 0.6667, 0.1168], ["Si", 0.5, 0.1667, 0.1168], ["Si", 0.6667, 0.5, 0.1168], ["Si", 0.8333, 0.8333, 0.1168], ["Si", 0.6667, 1.0, 0.1168], ["Si", 0.8333, 0.3333, 0.1168], ["Si", 0.0, 0.6667, 0.1168], ["Si", 0.0, 0.1667, 0.1168], ["C", 0.1667, 0.6667, 0.1314], ["C", 0.3333, 0.0, 0.1314], ["C", 0.1667, 0.1667, 0.1314], ["C", 0.3333, 0.5, 0.1314], ["C", 0.5, 0.8333, 0.1314], ["C", 0.5, 0.3333, 0.1314], ["C", 0.6667, 0.6667, 0.1314], ["C", 0.8333, 0.0, 0.1314], ["C", 0.6667, 0.1667, 0.1314], ["C", 0.8333, 0.5, 0.1314], ["C", 0.0, 0.8333, 0.1314], ["C", 0.0, 0.3333, 0.1314], ["Si", 0.1667, 0.6667, 0.1752], ["Si", 0.3333, 0.0, 0.1752], ["Si", 0.1667, 0.1667, 0.1752], ["Si", 0.3333, 0.5, 0.1752], ["Si", 0.5, 0.8333, 0.1752], ["Si", 0.5, 0.3333, 0.1752], ["Si", 0.6667, 0.6667, 0.1752], ["Si", 0.8333, 0.0, 0.1752], ["Si", 0.6667, 0.1667, 0.1752], ["Si", 0.8333, 0.5, 0.1752], ["Si", 0.0, 0.8333, 0.1752], ["Si", 0.0, 0.3333, 0.1752], ["C", 1.0, 0.5, 0.1897], ["C", 0.1667, 0.8333, 0.1897], ["C", 0.0, 0.0, 0.1897], ["C", 0.1667, 0.3333, 0.1897], ["C", 0.3333, 0.6667, 0.1897], ["C", 0.3333, 0.1667, 0.1897], ["C", 0.5, 0.5, 0.1897], ["C", 0.6667, 0.8333, 0.1897], ["C", 0.5, 1.0, 0.1897], ["C", 0.6667, 0.3333, 0.1897], ["C", 0.8333, 0.6667, 0.1897], ["C", 0.8333, 0.1667, 0.1897], ["Si", 1.0, 0.5, 0.2336], ["Si", 0.1667, 0.8333, 0.2336], ["Si", 0.0, 0.0, 0.2336], ["Si", 0.1667, 0.3333, 0.2336], ["Si", 0.3333, 0.6667, 0.2336], ["Si", 0.3333, 0.1667, 0.2336], ["Si", 0.5, 0.5, 0.2336], ["Si", 0.6667, 0.8333, 0.2336], ["Si", 0.5, 1.0, 0.2336], ["Si", 0.6667, 0.3333, 0.2336], ["Si", 0.8333, 0.6667, 0.2336], ["Si", 0.8333, 0.1667, 0.2336], ["C", 0.1667, 0.6667, 0.2483], ["C", 0.3333, 0.0, 0.2483], ["C", 0.1667, 0.1667, 0.2483], ["C", 0.3333, 0.5, 0.2483], ["C", 0.5, 0.8333, 0.2483], ["C", 0.5, 0.3333, 0.2483], ["C", 0.6667, 0.6667, 0.2483], ["C", 0.8333, 0.0, 0.2483], ["C", 0.6667, 0.1667, 0.2483], ["C", 0.8333, 0.5, 0.2483], ["C", 0.0, 0.8333, 0.2483], ["C", 0.0, 0.3333, 0.2483], ["H", 0.1667, 0.6667, 0.2731], ["H", 0.3333, 0.0, 0.2731], ["H", 0.1667, 0.1667, 0.2731], ["H", 0.3333, 0.5, 0.2731], ["H", 0.5, 0.8333, 0.2731], ["H", 0.5, 0.3333, 0.2731], ["H", 0.6667, 0.6667, 0.2731], ["H", 0.8333, 0.0, 0.2731], ["H", 0.6667, 0.1667, 0.2731], ["H", 0.8333, 0.5, 0.2731], ["H", 0.0, 0.8333, 0.2731], ["H", 0.0, 0.3333, 0.2731], ["O", 0.5111, 0.5001, 0.7948], ["O", 0.6999, 0.5469, 0.8473], ["Be", 0.8179, 0.3269, 0.7928], ["Hf", 0.3118, 0.357, 0.7073], ["O", 0.4305, 0.319, 0.734], ["Be", 0.5719, 0.3837, 0.8471], ["O", 0.1592, 0.3207, 0.9616], ["Hf", 0.8292, 0.5296, 0.7058], ["O", 0.1753, 0.3336, 0.8559], ["O", 0.9849, 0.4724, 0.8516], ["O", 0.2401, 0.5518, 0.8007], ["Hf", 0.1353, 0.5547, 0.7502], ["O", 0.6814, 0.8162, 0.7949], ["O", 0.8481, 0.2008, 0.6741], ["O", 0.905, 0.0334, 0.7762], ["O", 0.8442, 0.1438, 0.9608], ["O", 0.1466, 0.3519, 0.673], ["O", 0.5292, 0.0163, 0.7351], ["O", 0.0404, 0.6811, 0.905], ["Hf", 0.1302, 0.6304, 0.8225], ["O", 0.714, 0.3438, 0.732], ["O", 0.5099, 0.5187, 0.9619], ["O", 0.2451, 0.9914, 0.8021], ["O", 0.9803, 0.4957, 0.6733], ["O", 0.8698, 0.8688, 0.9127], ["Be", 0.0077, 0.3626, 0.6861], ["O", 0.0275, 0.0312, 0.8483], ["Hf", 0.2373, 0.1839, 0.8733], ["Hf", 0.3388, 0.9401, 0.763], ["Hf", 0.476, 0.7856, 0.8758], ["O", 0.4382, 0.6163, 0.8454], ["O", 0.2787, 0.7455, 0.8546], ["O", 0.8229, 0.6759, 0.6736], ["Be", 0.4418, 0.983, 0.9316], ["O", 0.9945, 0.6322, 0.7343], ["O", 0.7493, 0.4223, 0.7948], ["O", 0.183, 0.5035, 0.9105], ["Hf", 0.7742, 0.7795, 0.7539], ["Hf", 0.4845, 0.0929, 0.8221], ["O", 0.1524, 0.9991, 0.905], ["O", 0.6179, 0.2698, 0.854], ["O", 0.0181, 0.0258, 0.9606], ["Hf", 0.6742, 0.9952, 0.7741], ["O", 0.4915, 0.1326, 0.9156], ["Be", 0.0421, 0.7624, 0.7594], ["Be", 0.0254, 0.9579, 0.9283], ["O", 0.292, 0.1665, 0.6764], ["O", 0.3505, 0.6846, 0.6745], ["Hf", 0.1675, 0.6659, 0.9368], ["Hf", 0.0264, 0.3491, 0.8815], ["Hf", 0.6604, 0.1634, 0.8874], ["Hf", 0.0664, 0.0087, 0.8019], ["Hf", 0.192, 0.8614, 0.8777], ["O", 0.9004, 0.8665, 0.7182], ["Hf", 0.8664, 0.5582, 0.8748], ["Hf", 0.4826, 0.8261, 0.706], ["Be", 0.8246, 0.8397, 0.6852], ["O", 0.5279, 0.9878, 0.9613], ["Hf", 0.6909, 0.179, 0.7064], ["O", 0.5377, 0.9904, 0.8592], ["Be", 0.4098, 0.209, 0.9301], ["O", 0.479, 0.171, 0.7797], ["O", 0.0207, 0.175, 0.9087], ["O", 0.3192, 0.0568, 0.858], ["O", 0.618, 0.822, 0.7379], ["O", 0.3421, 0.8392, 0.9111], ["O", 0.4057, 0.3253, 0.8439], ["O", 0.5299, 0.0073, 0.676], ["O", 0.318, 0.6351, 0.9626], ["O", 0.8277, 0.6778, 0.9639], ["O", 0.6742, 0.9905, 0.9101], ["Be", 0.8335, 0.4053, 0.9418], ["O", 0.8431, 0.1722, 0.8659], ["O", 0.3508, 0.1703, 0.9622], ["O", 0.6764, 0.8444, 0.9623], ["O", 0.9814, 0.3854, 0.7808], ["O", 0.4971, 0.654, 0.9105], ["O", 0.6824, 0.3394, 0.6749], ["O", 0.1782, 0.8248, 0.963], ["O", 0.3545, 0.3067, 0.9109], ["O", 0.1203, 0.1693, 0.7226], ["O", 0.8442, 0.3688, 0.9058], ["O", 0.6847, 0.8288, 0.8609], ["Hf", 0.8588, 0.9989, 0.8793], ["O", 0.3149, 0.755, 0.7362], ["Hf", 0.1187, 0.9932, 0.7023], ["Hf", 0.6988, 0.6864, 0.9317], ["O", 0.6742, 0.8365, 0.675], ["O", 0.4661, 0.9208, 0.7963], ["O", 0.1438, 0.7245, 0.7815], ["O", 0.2425, 0.4433, 0.7419], ["O", 0.1625, 0.9226, 0.7418], ["Hf", 0.6249, 0.6672, 0.8269], ["Be", 0.0093, 0.1708, 0.9466], ["Be", 0.6849, 0.9897, 0.947], ["O", 0.9997, 0.3801, 0.7215], ["O", 0.9683, 0.978, 0.6697], ["O", 0.1652, 0.2288, 0.7919], ["O", 0.4674, 0.4856, 0.6755], ["O", 0.8005, 0.129, 0.7381], ["O", 0.7136, 0.1597, 0.802], ["Hf", 0.3054, 0.4132, 0.814], ["O", 0.7122, 0.5825, 0.7381], ["O", 0.944, 0.8055, 0.7813], ["O", 0.6983, 0.3428, 0.9615], ["Hf", 0.017, 0.2331, 0.753], ["Hf", 0.5912, 0.3841, 0.7652], ["Hf", 0.3381, 0.4722, 0.9321], ["O", 0.1559, 0.8586, 0.6748], ["O", 0.9883, 0.5, 0.9611], ["O", 0.025, 0.7365, 0.8485], ["O", 0.7322, 0.5541, 0.9071]]}, "structure_after_r2scan": {"lattice_angstrom": [[9.228, 5.328, 0.0], [-9.228, 5.328, 0.0], [0.0, 0.0, 43.108]], "sites_fractional": [["Si", 0.9956, 0.5033, 0.6351], ["Si", 0.163, 0.8368, 0.637], ["Si", 0.9931, 0.9987, 0.6325], ["Si", 0.1614, 0.3377, 0.6351], ["Si", 0.3325, 0.6686, 0.6365], ["Si", 0.3252, 0.1671, 0.6379], ["Si", 0.4917, 0.498, 0.6379], ["Si", 0.6639, 0.8335, 0.6361], ["Si", 0.5027, 0.0016, 0.6366], ["Si", 0.6658, 0.3344, 0.6364], ["Si", 0.8286, 0.6674, 0.6346], ["Si", 0.8339, 0.172, 0.6353], ["C", 0.1652, 0.6699, 0.6225], ["C", 0.3337, 0.003, 0.6234], ["C", 0.1624, 0.1687, 0.6213], ["C", 0.3303, 0.5017, 0.6212], ["C", 0.4988, 0.8349, 0.6215], ["C", 0.4961, 0.3324, 0.6233], ["C", 0.6607, 0.6654, 0.6218], ["C", 0.828, 0.0021, 0.6206], ["C", 0.6654, 0.1684, 0.6215], ["C", 0.8293, 0.5016, 0.6209], ["C", 0.9968, 0.8326, 0.62], ["C", 0.997, 0.3372, 0.6201], ["Si", 0.1665, 0.6673, 0.578], ["Si", 0.3338, 0.0008, 0.5783], ["Si", 0.1664, 0.1674, 0.5774], ["Si", 0.333, 0.5005, 0.5776], ["Si", 0.5, 0.8335, 0.5776], ["Si", 0.4991, 0.3328, 0.5784], ["Si", 0.6649, 0.666, 0.5777], ["Si", 0.8318, 0.0004, 0.5771], ["Si", 0.6662, 0.1668, 0.5775], ["Si", 0.8325, 0.5002, 0.5772], ["Si", 0.9996, 0.8325, 0.5769], ["Si", 0.9996, 0.334, 0.5769], ["C", 0.1667, 0.5, 0.5628], ["C", 0.3333, 0.8333, 0.5628], ["C", 0.1667, 1.0, 0.5628], ["C", 0.3333, 0.3333, 0.5628], ["C", 0.5, 0.6667, 0.5628], ["C", 0.5, 0.1667, 0.5628], ["C", 0.6667, 0.5, 0.5628], ["C", 0.8333, 0.8333, 0.5628], ["C", 0.6667, 1.0, 0.5628], ["C", 0.8333, 0.3333, 0.5628], ["C", 0.0, 0.6667, 0.5628], ["C", 0.0, 0.1667, 0.5628], ["Si", 0.1667, 0.5, 0.5189], ["Si", 0.3333, 0.8333, 0.5189], ["Si", 0.1667, 1.0, 0.5189], ["Si", 0.3333, 0.3333, 0.5189], ["Si", 0.5, 0.6667, 0.5189], ["Si", 0.5, 0.1667, 0.5189], ["Si", 0.6667, 0.5, 0.5189], ["Si", 0.8333, 0.8333, 0.5189], ["Si", 0.6667, 1.0, 0.5189], ["Si", 0.8333, 0.3333, 0.5189], ["Si", 0.0, 0.6667, 0.5189], ["Si", 0.0, 0.1667, 0.5189], ["C", 0.1667, 0.6667, 0.5043], ["C", 0.3333, 0.0, 0.5043], ["C", 0.1667, 0.1667, 0.5043], ["C", 0.3333, 0.5, 0.5043], ["C", 0.5, 0.8333, 0.5043], ["C", 0.5, 0.3333, 0.5043], ["C", 0.6667, 0.6667, 0.5043], ["C", 0.8333, 0.0, 0.5043], ["C", 0.6667, 0.1667, 0.5043], ["C", 0.8333, 0.5, 0.5043], ["C", 0.0, 0.8333, 0.5043], ["C", 0.0, 0.3333, 0.5043], ["Si", 0.1667, 0.6667, 0.4605], ["Si", 0.3333, 0.0, 0.4605], ["Si", 0.1667, 0.1667, 0.4605], ["Si", 0.3333, 0.5, 0.4605], ["Si", 0.5, 0.8333, 0.4605], ["Si", 0.5, 0.3333, 0.4605], ["Si", 0.6667, 0.6667, 0.4605], ["Si", 0.8333, 0.0, 0.4605], ["Si", 0.6667, 0.1667, 0.4605], ["Si", 0.8333, 0.5, 0.4605], ["Si", 0.0, 0.8333, 0.4605], ["Si", 0.0, 0.3333, 0.4605], ["C", 1.0, 0.5, 0.446], ["C", 0.1667, 0.8333, 0.446], ["C", 0.0, 0.0, 0.446], ["C", 0.1667, 0.3333, 0.446], ["C", 0.3333, 0.6667, 0.446], ["C", 0.3333, 0.1667, 0.446], ["C", 0.5, 0.5, 0.446], ["C", 0.6667, 0.8333, 0.446], ["C", 0.5, 1.0, 0.446], ["C", 0.6667, 0.3333, 0.446], ["C", 0.8333, 0.6667, 0.446], ["C", 0.8333, 0.1667, 0.446], ["Si", 1.0, 0.5, 0.4021], ["Si", 0.1667, 0.8333, 0.4021], ["Si", 0.0, 0.0, 0.4021], ["Si", 0.1667, 0.3333, 0.4021], ["Si", 0.3333, 0.6667, 0.4021], ["Si", 0.3333, 0.1667, 0.4021], ["Si", 0.5, 0.5, 0.4021], ["Si", 0.6667, 0.8333, 0.4021], ["Si", 0.5, 1.0, 0.4021], ["Si", 0.6667, 0.3333, 0.4021], ["Si", 0.8333, 0.6667, 0.4021], ["Si", 0.8333, 0.1667, 0.4021], ["C", 0.1667, 0.6667, 0.3875], ["C", 0.3333, 0.0, 0.3875], ["C", 0.1667, 0.1667, 0.3875], ["C", 0.3333, 0.5, 0.3875], ["C", 0.5, 0.8333, 0.3875], ["C", 0.5, 0.3333, 0.3875], ["C", 0.6667, 0.6667, 0.3875], ["C", 0.8333, 0.0, 0.3875], ["C", 0.6667, 0.1667, 0.3875], ["C", 0.8333, 0.5, 0.3875], ["C", 0.0, 0.8333, 0.3875], ["C", 0.0, 0.3333, 0.3875], ["H", 0.1667, 0.6667, 0.3626], ["H", 0.3333, 0.0, 0.3626], ["H", 0.1667, 0.1667, 0.3626], ["H", 0.3333, 0.5, 0.3626], ["H", 0.5, 0.8333, 0.3626], ["H", 0.5, 0.3333, 0.3626], ["H", 0.6667, 0.6667, 0.3626], ["H", 0.8333, 0.0, 0.3626], ["H", 0.6667, 0.1667, 0.3626], ["H", 0.8333, 0.5, 0.3626], ["H", 0.0, 0.8333, 0.3626], ["H", 0.0, 0.3333, 0.3626], ["Si", 0.9972, 0.4969, 0.0003], ["Si", 0.1712, 0.8322, 0.0003], ["Si", 0.0057, 0.0008, 0.9991], ["Si", 0.1674, 0.3288, 0.0002], ["Si", 0.334, 0.6596, 0.0007], ["Si", 0.3394, 0.1662, 0.9991], ["Si", 0.5051, 0.5, 0.0005], ["Si", 0.6701, 0.8322, 0.0005], ["Si", 0.5048, 0.9962, 0.9992], ["Si", 0.673, 0.333, 0.9985], ["Si", 0.8353, 0.6673, 0.0008], ["Si", 0.8361, 0.1614, 0.9992], ["C", 0.1674, 0.6626, 0.0143], ["C", 0.3384, 0.9988, 0.0138], ["C", 0.1708, 0.1652, 0.0144], ["C", 0.335, 0.495, 0.0146], ["C", 0.5006, 0.8289, 0.0143], ["C", 0.5057, 0.3334, 0.0136], ["C", 0.6684, 0.6664, 0.0152], ["C", 0.8376, 0.998, 0.0146], ["C", 0.6701, 0.1642, 0.0135], ["C", 0.8351, 0.5001, 0.0149], ["C", 0.0046, 0.8343, 0.0138], ["C", 0.0006, 0.331, 0.0136], ["Si", 0.1664, 0.6657, 0.0584], ["Si", 0.3345, 0.9999, 0.058], ["Si", 0.1674, 0.1662, 0.0582], ["Si", 0.3335, 0.4987, 0.0585], ["Si", 0.4998, 0.8325, 0.0583], ["Si", 0.5013, 0.3334, 0.0579], ["Si", 0.6667, 0.6666, 0.0587], ["Si", 0.8342, 0.9997, 0.0583], ["Si", 0.6672, 0.1662, 0.0578], ["Si", 0.8333, 0.4999, 0.0584], ["Si", 0.0009, 0.8341, 0.0581], ["Si", 0.9996, 0.3326, 0.0581], ["C", 0.1667, 0.5, 0.0729], ["C", 0.3333, 0.8333, 0.0729], ["C", 0.1667, 1.0, 0.0729], ["C", 0.3333, 0.3333, 0.0729], ["C", 0.5, 0.6667, 0.0729], ["C", 0.5, 0.1667, 0.0729], ["C", 0.6667, 0.5, 0.0729], ["C", 0.8333, 0.8333, 0.0729], ["C", 0.6667, 1.0, 0.0729], ["C", 0.8333, 0.3333, 0.0729], ["C", 0.0, 0.6667, 0.0729], ["C", 0.0, 0.1667, 0.0729], ["Si", 0.1667, 0.5, 0.1168], ["Si", 0.3333, 0.8333, 0.1168], ["Si", 0.1667, 1.0, 0.1168], ["Si", 0.3333, 0.3333, 0.1168], ["Si", 0.5, 0.6667, 0.1168], ["Si", 0.5, 0.1667, 0.1168], ["Si", 0.6667, 0.5, 0.1168], ["Si", 0.8333, 0.8333, 0.1168], ["Si", 0.6667, 1.0, 0.1168], ["Si", 0.8333, 0.3333, 0.1168], ["Si", 0.0, 0.6667, 0.1168], ["Si", 0.0, 0.1667, 0.1168], ["C", 0.1667, 0.6667, 0.1314], ["C", 0.3333, 0.0, 0.1314], ["C", 0.1667, 0.1667, 0.1314], ["C", 0.3333, 0.5, 0.1314], ["C", 0.5, 0.8333, 0.1314], ["C", 0.5, 0.3333, 0.1314], ["C", 0.6667, 0.6667, 0.1314], ["C", 0.8333, 0.0, 0.1314], ["C", 0.6667, 0.1667, 0.1314], ["C", 0.8333, 0.5, 0.1314], ["C", 0.0, 0.8333, 0.1314], ["C", 0.0, 0.3333, 0.1314], ["Si", 0.1667, 0.6667, 0.1752], ["Si", 0.3333, 0.0, 0.1752], ["Si", 0.1667, 0.1667, 0.1752], ["Si", 0.3333, 0.5, 0.1752], ["Si", 0.5, 0.8333, 0.1752], ["Si", 0.5, 0.3333, 0.1752], ["Si", 0.6667, 0.6667, 0.1752], ["Si", 0.8333, 0.0, 0.1752], ["Si", 0.6667, 0.1667, 0.1752], ["Si", 0.8333, 0.5, 0.1752], ["Si", 0.0, 0.8333, 0.1752], ["Si", 0.0, 0.3333, 0.1752], ["C", 1.0, 0.5, 0.1897], ["C", 0.1667, 0.8333, 0.1897], ["C", 0.0, 0.0, 0.1897], ["C", 0.1667, 0.3333, 0.1897], ["C", 0.3333, 0.6667, 0.1897], ["C", 0.3333, 0.1667, 0.1897], ["C", 0.5, 0.5, 0.1897], ["C", 0.6667, 0.8333, 0.1897], ["C", 0.5, 1.0, 0.1897], ["C", 0.6667, 0.3333, 0.1897], ["C", 0.8333, 0.6667, 0.1897], ["C", 0.8333, 0.1667, 0.1897], ["Si", 1.0, 0.5, 0.2336], ["Si", 0.1667, 0.8333, 0.2336], ["Si", 0.0, 0.0, 0.2336], ["Si", 0.1667, 0.3333, 0.2336], ["Si", 0.3333, 0.6667, 0.2336], ["Si", 0.3333, 0.1667, 0.2336], ["Si", 0.5, 0.5, 0.2336], ["Si", 0.6667, 0.8333, 0.2336], ["Si", 0.5, 1.0, 0.2336], ["Si", 0.6667, 0.3333, 0.2336], ["Si", 0.8333, 0.6667, 0.2336], ["Si", 0.8333, 0.1667, 0.2336], ["C", 0.1667, 0.6667, 0.2483], ["C", 0.3333, 0.0, 0.2483], ["C", 0.1667, 0.1667, 0.2483], ["C", 0.3333, 0.5, 0.2483], ["C", 0.5, 0.8333, 0.2483], ["C", 0.5, 0.3333, 0.2483], ["C", 0.6667, 0.6667, 0.2483], ["C", 0.8333, 0.0, 0.2483], ["C", 0.6667, 0.1667, 0.2483], ["C", 0.8333, 0.5, 0.2483], ["C", 0.0, 0.8333, 0.2483], ["C", 0.0, 0.3333, 0.2483], ["H", 0.1667, 0.6667, 0.2731], ["H", 0.3333, 0.0, 0.2731], ["H", 0.1667, 0.1667, 0.2731], ["H", 0.3333, 0.5, 0.2731], ["H", 0.5, 0.8333, 0.2731], ["H", 0.5, 0.3333, 0.2731], ["H", 0.6667, 0.6667, 0.2731], ["H", 0.8333, 0.0, 0.2731], ["H", 0.6667, 0.1667, 0.2731], ["H", 0.8333, 0.5, 0.2731], ["H", 0.0, 0.8333, 0.2731], ["H", 0.0, 0.3333, 0.2731], ["O", 0.5091, 0.4925, 0.7949], ["O", 0.6988, 0.5403, 0.8468], ["Be", 0.8192, 0.3197, 0.7926], ["Hf", 0.3123, 0.351, 0.7069], ["O", 0.4321, 0.3138, 0.7334], ["Be", 0.5712, 0.3777, 0.847], ["O", 0.1576, 0.3186, 0.9614], ["Hf", 0.8284, 0.524, 0.7053], ["O", 0.1721, 0.3254, 0.8556], ["O", 0.9851, 0.4672, 0.8513], ["O", 0.237, 0.5447, 0.8014], ["Hf", 0.1345, 0.5484, 0.7495], ["O", 0.6834, 0.8088, 0.7951], ["O", 0.8483, 0.1968, 0.6737], ["O", 0.9062, 0.0255, 0.7754], ["O", 0.8427, 0.1425, 0.9605], ["O", 0.1468, 0.3479, 0.6729], ["O", 0.5285, 0.01, 0.7342], ["O", 0.0383, 0.6748, 0.9047], ["Hf", 0.1289, 0.6268, 0.8221], ["O", 0.7149, 0.3382, 0.7317], ["O", 0.508, 0.5157, 0.9618], ["O", 0.2464, 0.9845, 0.802], ["O", 0.9804, 0.4914, 0.6732], ["O", 0.8682, 0.865, 0.9126], ["Be", 0.007, 0.3575, 0.6856], ["O", 0.0245, 0.0239, 0.8479], ["Hf", 0.2367, 0.1795, 0.8735], ["Hf", 0.3402, 0.9322, 0.7623], ["Hf", 0.4741, 0.7801, 0.8755], ["O", 0.4351, 0.6113, 0.8453], ["O", 0.278, 0.744, 0.8539], ["O", 0.8226, 0.6719, 0.6734], ["Be", 0.4374, 0.9794, 0.9316], ["O", 0.9956, 0.6271, 0.7336], ["O", 0.7511, 0.4157, 0.7942], ["O", 0.182, 0.4997, 0.9101], ["Hf", 0.775, 0.7726, 0.7538], ["Hf", 0.4796, 0.0837, 0.8219], ["O", 0.149, 0.9944, 0.9049], ["O", 0.6163, 0.2632, 0.8535], ["O", 0.0162, 0.0235, 0.9605], ["Hf", 0.6755, 0.988, 0.7741], ["O", 0.4876, 0.1281, 0.9152], ["Be", 0.0448, 0.7577, 0.7587], ["Be", 0.0228, 0.9539, 0.9285], ["O", 0.2926, 0.1625, 0.6761], ["O", 0.3511, 0.6824, 0.6742], ["Hf", 0.1652, 0.6616, 0.9369], ["Hf", 0.0249, 0.3436, 0.8813], ["Hf", 0.6581, 0.1576, 0.8872], ["Hf", 0.0667, 0.0019, 0.8015], ["Hf", 0.1886, 0.8557, 0.8778], ["O", 0.9005, 0.859, 0.7181], ["Hf", 0.8647, 0.5518, 0.8746], ["Hf", 0.4851, 0.8215, 0.7055], ["Be", 0.8249, 0.8343, 0.6851], ["O", 0.5259, 0.9859, 0.9611], ["Hf", 0.6919, 0.1742, 0.7062], ["O", 0.5376, 0.9848, 0.8588], ["Be", 0.4089, 0.2065, 0.9302], ["O", 0.4805, 0.1649, 0.7794], ["O", 0.019, 0.1709, 0.9087], ["O", 0.3163, 0.0504, 0.8579], ["O", 0.6191, 0.8161, 0.7378], ["O", 0.3392, 0.8359, 0.9109], ["O", 0.4051, 0.3201, 0.8441], ["O", 0.5304, 0.0034, 0.6754], ["O", 0.316, 0.6321, 0.9624], ["O", 0.8268, 0.6754, 0.9636], ["O", 0.6718, 0.9858, 0.91], ["Be", 0.8321, 0.4005, 0.9419], ["O", 0.8415, 0.1668, 0.8658], ["O", 0.3489, 0.1676, 0.9622], ["O", 0.6749, 0.842, 0.9621], ["O", 0.9815, 0.3779, 0.7801], ["O", 0.4956, 0.6491, 0.9103], ["O", 0.6831, 0.3361, 0.6747], ["O", 0.1774, 0.8224, 0.9626], ["O", 0.353, 0.3029, 0.911], ["O", 0.1212, 0.1634, 0.7225], ["O", 0.8421, 0.3639, 0.9058], ["O", 0.683, 0.824, 0.8606], ["Hf", 0.8576, 0.9936, 0.8789], ["O", 0.3165, 0.7476, 0.7358], ["Hf", 0.1187, 0.9873, 0.7019], ["Hf", 0.6973, 0.683, 0.9318], ["O", 0.6745, 0.8324, 0.6748], ["O", 0.4662, 0.9135, 0.7958], ["O", 0.1445, 0.7185, 0.7808], ["O", 0.2412, 0.436, 0.7417], ["O", 0.1638, 0.9164, 0.7414], ["Hf", 0.6217, 0.6599, 0.8271], ["Be", 0.0079, 0.1683, 0.9467], ["Be", 0.6825, 0.9863, 0.9469], ["O", 0.9984, 0.3731, 0.7209], ["O", 0.9683, 0.974, 0.6698], ["O", 0.1659, 0.2217, 0.7918], ["O", 0.4671, 0.4819, 0.6753], ["O", 0.8001, 0.1224, 0.7379], ["O", 0.7159, 0.1532, 0.8014], ["Hf", 0.3034, 0.407, 0.8139], ["O", 0.7114, 0.5759, 0.7378], ["O", 0.9464, 0.7995, 0.7807], ["O", 0.6957, 0.3398, 0.9612], ["Hf", 0.017, 0.2266, 0.7526], ["Hf", 0.5921, 0.378, 0.765], ["Hf", 0.3369, 0.4692, 0.9322], ["O", 0.1556, 0.8542, 0.6744], ["O", 0.9864, 0.4964, 0.961], ["O", 0.0215, 0.7311, 0.8482], ["O", 0.7313, 0.5524, 0.9065]]}, "definitions": "The barrier for holes is the channel's valence edge less the insulator's, and that for electrons is the insulator's conduction edge less the channel's. By our own rule, the glass's valence edge passes over one filled level for every 20 anions, which in oxides usually puts it 0.2 to 0.7 eV under the highest, and with nitrogen can put it further. Its conduction edge passes over up to as many empty levels that are spread over fewer than ten atoms.", "run_times": ["r²SCAN and HSE06 on the channel's crystal (8 atoms): 8 s on 16 vCPUs (Intel Xeon).", "melt, quench and vibrations of the glass with PET-MAD, 6 runs (108 atoms): 2,581 to 4,138 s each on 4 vCPUs (AMD EPYC).", "r²SCAN relaxation of the glass in the DFT code, 6 runs (108 atoms): 266 to 972 s each on 16 vCPUs (Intel Xeon).", "levels of the glass in the DFT code, once with HSE06 and twice with dielectric-dependent PBE0, 6 runs (108 atoms): 531 to 911 s each on 16 vCPUs (Intel Xeon).", "melt and quench of the insulator on the channel with PET-MAD, 10 runs (280 atoms): 1,259 to 2,090 s each on 16 vCPUs (AMD EPYC).", "r²SCAN relaxation of the stack in the DFT code, 10 runs (376 atoms): 280 to 562 s each on 16 vCPUs (Intel Xeon)."]}